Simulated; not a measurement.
{"formula": "Pt2InSn2", "space_group": "P6_3/mmc", "property": "Mössbauer parameters", "of": {"nucleus": "119Sn"}, "method": {"name": "r²SCAN", "program": "dft", "known_error": "In our tests its isomer shifts missed 27 measured ones by 0.12 mm/s on average, and its splittings were typically a quarter off, and too large for tin(II)."}, "notes": ["The parameters are for atoms at rest. Velocities are for the γ ray of 23.87 keV. The splitting has the sign of eQVzz, for the excited level's tabulated quadrupole moment Q of −132 mb (Stone, IAEA, INDC(NDS)-0833, 2021).", "The isomer shift is against CaSnO₃ or SnO₂, from the density at the nucleus by a straight line that is fitted to the measured shifts of 27 sites. How well it ranks similar crystals hasn't been tested.", "Spin–orbit coupling is left out, which can move the gradients at and beside Pt, In and Sn. In our tests it moved some heavy elements' by next to nothing, and Bi's in Bi₂Se₃ by over half."], "structure": {"cell": {"a": 4.343, "c": 13.154}, "sites": [["Pt", "4f", "1/3", "2/3", 0.1432], ["In", "2b", 0, 0, 0.25], ["Sn", "4f", "1/3", "2/3", 0.5712]], "relaxed_in": "r²SCAN", "starting_structure": "a calculated one, made by putting other elements into a structure from the Materials Project or the Crystallography Open Database and relaxing it with the learned potential PET-OMat"}, "values": {"sites": {"Sn": {"isomer_shift_mm_per_s": 1.9, "quadrupole_splitting_mm_per_s": -0.06, "Vzz_1e21_V_per_m2": 0.75, "asymmetry": 0, "Vzz_axis": "along c (towards a neighbouring Pt)"}}}, "ground_state": {"method": "r²SCAN", "program": "dft", "energy_above_hull_meV_per_atom": 28, "magnetic_order": "none"}, "notes_on_the_results": {"notes": ["By Löwdin's projections, Sn's valence shell holds 1.42 s and 2.48 p electrons, of which the p orbital along the axis of Vzz holds 0.84 electrons, and the two across it 0.82 each on average. These counts move charge from anions to cations, so they compare only between sites with like neighbours, and to about 0.03 electron. In our tests an imbalance of under 0.2 electron followed the gradient poorly. In a few test crystals an s electron was worth about +3.6 mm/s of shift, and a p electron −0.4."]}, "run_times": {"this_property": ["r²SCAN single point with electric field gradients (10 atoms, 2,527 k-points): 13 s on 16 vCPUs (AMD EPYC).", "r²SCAN single point with electric field gradients (10 atoms, 1,125 k-points): 26 s on 4 vCPUs (AMD EPYC).", "r²SCAN single point (10 atoms, 576 k-points): 28 s on 4 vCPUs (AMD EPYC).", "Together these used 7.1 vCPU-minutes."]}}